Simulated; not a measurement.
{"formula": "Ba2IrNSe", "space_group": "P4/mmm", "property": "Mössbauer parameters", "of": {"nucleus": "193Ir"}, "method": {"name": "r²SCAN+rVV10", "program": "dft", "known_error": "These runs use's own PAW data, which differ from the ground state's."}, "notes": ["Spin–orbit coupling is left out, which can move the gradients at and beside Ir. In our tests it moved some heavy elements' by next to nothing, and Bi's in Bi₂Se₃ by over half."], "structure": {"cell": {"a": 5.748, "c": 3.763}, "sites": [["Ba", "2e", 0, 0.5, 0.5], ["Ir", "1a", 0, 0, 0], ["N", "1b", 0, 0, 0.5], ["Se", "1c", 0.5, 0.5, 0]], "relaxed_in": "r²SCAN+rVV10", "starting_structure": "a calculated one from the Alexandria database"}, "values": {"sites": {"Ir": {"isomer_shift_mm_per_s": 2.12, "quadrupole_splitting_mm_per_s": -9.44, "Vzz_1e21_V_per_m2": -61.2, "asymmetry": 0, "Vzz_axis": "along c (towards a neighbouring N)"}}}, "ground_state": {"method": "r²SCAN+rVV10", "program": "dft", "energy_above_hull_meV_per_atom": 88, "magnetic_order": "none"}, "notes_on_the_results": {"notes": ["The parameters are for atoms at rest. Velocities are for the γ ray of 73 keV. The splitting has the sign of eQVzz, for the ground level's tabulated quadrupole moment Q of +751 mb (Stone, IAEA, INDC(NDS)-0833, 2021).", "By Löwdin's projections in the DFT code, Ir's d orbitals hold 7.78 electrons, and dxy + dx²−y² − (dxz + dyz)/2 − dz² is +1.02, with z along the axis of Vzz. These counts move charge from anions to cations, so they compare only between sites with like neighbours, and to about 0.03 electron. A positive imbalance makes Vzz more positive, but uneven p orbitals, which aren't counted, often outweigh it.", "The isomer shift is against Ir metal, from the density at the nucleus by a straight line that is fitted to the measured shifts of 7 sites. So few sites make the known error itself unsure, and five of them are complex ions, which we calculated in salts of our own choice."]}, "run_times": {"this_property": ["r²SCAN+rVV10 single point with electric field gradients (5 atoms, 2,940 k-points): 29 s on 4 vCPUs (Intel Xeon).", "r²SCAN+rVV10 single point with electric field gradients on a coarser k-mesh as a check (5 atoms, 1,536 k-points): 47 s on 4 vCPUs (Intel Xeon).", "r²SCAN+rVV10 single point (5 atoms, 648 k-points): 11 s on 4 vCPUs (AMD EPYC).", "Together these used 5.8 vCPU-minutes."]}}